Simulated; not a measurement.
{"formula": "C12H10AgN5O3", "space_group": "P-1", "property": "spin–orbit splittings at the band edges", "method": {"name": "r²SCAN with spin–orbit coupling", "program": "dft", "known_error": "In our tests on 11 semiconductors with no atom heavier than tellurium, r²SCAN's split-off energies were typically 5% under the measured ones (in Carrier and Wei, arXiv:cond-mat/0403409), while its gaps are usually too narrow, and its spin splittings have had only one test against measurement (Sakano et al., arXiv:1205.3005)."}, "notes": ["The bands, and so the gap, were made self-consistent with spin–orbit coupling, with no atom moved.", "The crystal has an inversion, which with time reversal keeps every level twofold, so no band's spins are split.", "Coordinates of k are in the reciprocal axes of the conventional cell.", "The remaining notes are on the crystal's structure and ground state.", "r²SCAN+rVV10 puts Cu's and Ag's filled d levels too high, so such a compound's gap is typically 0.6 to 1.1 eV too narrow, and can close."], "caution": "The crystal's structure or ground state is in some doubt; see the notes after the results.", "structure": {"cell": {"a": 8.63, "b": 8.875, "c": 9.258, "alpha": 108.01, "beta": 101.3, "gamma": 108.62}, "sites": [["Ag", "2i", 0.105, 0.2717, 0.5102], ["C", "2i", 0.0983, 0.6785, 0.2409], ["C", "2i", 0.1287, 0.8364, 0.2261], ["C", "2i", 0.1464, 0.2752, 0.1632], ["C", "2i", 0.1694, 0.5669, 0.1661], ["C", "2i", 0.2317, 0.8746, 0.1346], ["C", "2i", 0.2755, 0.6059, 0.0751], ["C", "2i", 0.3052, 0.763, 0.0625], ["C", "2i", 0.3132, 0.293, 0.2694], ["C", "2i", 0.4453, 0.2524, 0.488], ["C", "2i", 0.4577, 0.3162, 0.2195], ["C", "2i", 0.4023, 0.7007, 0.6945], ["C", "2i", 0.4121, 0.7395, 0.5617], ["O", "2i", 0.1612, 0.0145, 0.6072], ["O", "2i", 0.2158, 1.0166, 0.8481], ["O", "2i", 0.3056, 0.2586, 0.8154], ["N", "2i", 0.0072, 0.6034, 0.324], ["N", "2i", 0.0171, 0.455, 0.3041], ["N", "2i", 0.1133, 0.4307, 0.2089], ["N", "2i", 0.2287, 0.0967, 0.7583], ["N", "2i", 0.3098, 0.2683, 0.4051], ["H", "2i", 0.0368, 0.1728, 0.1662], ["H", "2i", 0.0776, 0.9248, 0.287], ["H", "2i", 0.1487, 0.2415, 0.0401], ["H", "2i", 0.2587, 0.9931, 0.1156], ["H", "2i", 0.3305, 0.5193, 1.0187], ["H", "2i", 0.3897, 0.8051, 0.9975], ["H", "2i", 0.2893, 0.6901, 0.732], ["H", "2i", 0.3109, 0.7652, 0.4984], ["H", "2i", 0.4349, 0.2297, 0.595], ["H", "2i", 0.4536, 0.3367, 0.1096]], "relaxed_in": "r²SCAN+rVV10", "starting_structure": "a measured one from the Crystallography Open Database"}, "values": {"r²SCAN_gap_without_the_coupling_eV": 2.69, "r²SCAN_gap_with_the_coupling_eV": 2.67, "valence_top_at": "near k = (0.42, −0.42, 0.17)", "conduction_bottom_at": "zone-boundary point k = (0, 0.5, −0.5)", "valence_spin_splitting_meV": 0, "valence_spin_splitting_coefficient_α_eV_Å": 0, "conduction_spin_splitting_meV": 0, "conduction_spin_splitting_coefficient_α_eV_Å": 0}, "ground_state": {"method": "r²SCAN+rVV10", "program": "dft", "energy_above_hull_meV_per_atom": 388, "magnetic_order": "none"}, "notes_on_the_results": {"notes": ["Without the coupling, neither edge is a threefold level that lies clear of the other bands, so no split-off energy is given.", "The remaining notes are on the crystal's structure and ground state.", "The crystal's relaxation moved far from the starting structure.", "Its volume ends 10% smaller than in the measured structure from which it began. The calculation leaves out thermal and zero-point expansion."]}, "run_times": {"this_property": ["r²SCAN single point, 2 runs (62 atoms): 23 s (3×3×3 k-mesh) and 55 s (80 k-points) on 16 vCPUs (Intel Xeon).", "r²SCAN single point with band energies, 2 runs (62 atoms, 3×3×3 k-mesh): 50 s (bands at 76 k-points) and 52 s (bands at 81 k-points) on 16 vCPUs (Intel Xeon).", "r²SCAN+SOC single point with band energies (62 atoms, 3×3×3 k-mesh, with a search for the band edges over many further k-points): 45 s on 16 vCPUs (Intel Xeon).", "Together these used 60 vCPU-minutes."]}}